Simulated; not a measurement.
{"formula": "RhZr3S6", "space_group": "R-3", "property": "plasma frequency and Fermi velocity", "method": {"name": "r²SCAN", "program": "The DFT code and BoltzTraP2 26.3.1", "known_error": "In our tests on 28 metals, its plasma frequencies missed the measured ones by 13% in the median and were mostly too high, most of all in the magnets Fe and FeSn, at 1.7 and 2.6 times the measured."}, "notes": ["BoltzTraP2 interpolated the bands from 774 irreducible k-points. The sums over the Fermi surface are at 300 K, without spin–orbit coupling. The plasma frequency is Drude's, unscreened. All electrons are taken to have one mean free path λ, which isn't calculated. Correlations that make electrons heavier are left out.", "These are the figures of the magnetic order that is given, and can change much with that order.", "The remaining notes are on the crystal's structure and ground state.", "r²SCAN can give a metal moments that are too large, or that the real one lacks, and can choose the wrong order."], "caution": "The crystal's structure or ground state is in some doubt; see the notes after the results.", "structure": {"cell": {"a": 6.255, "c": 17.584}, "sites": [["Rh", "3a", 0, 0, 0], ["Zr", "3b", 0, 0, 0.5], ["Zr", "6c", 0, 0, 0.1737], ["S", "18f", 0.0053, 0.3269, 0.0805]], "relaxed_in": "r²SCAN", "starting_structure": "a calculated one from the Alexandria database"}, "values": {"plasma_frequency_eV": 1.48, "rms_fermi_velocity_1e5_m_per_s": 2.41, "resistivity_times_mean_free_path_1e-16_ohm_m2": 59.0, "lowest_plasma_frequency_eV": 1.26, "highest_plasma_frequency_eV": 1.58, "resistivity_times_mean_free_path_along_best_axis_1e-16_ohm_m2": 51.6, "resistivity_times_mean_free_path_along_worst_axis_1e-16_ohm_m2": 82.6}, "ground_state": {"method": "r²SCAN", "program": "dft", "energy_above_hull_meV_per_atom": 40, "magnetic_order": "antiferromagnetic"}, "notes_on_the_results": {"notes": ["The plasma frequency is 1.58 eV in the ab plane and 1.26 along c, with a root mean square of 1.48. On their own k-mesh, these sums have 0.29 states per eV and atom at the Fermi level.", "The resistivity times λ is 51.6 × 10⁻¹⁶ Ω m² in the ab plane and 82.6 along c, with a harmonic mean of 59.0.", "The remaining notes are on the crystal's structure and ground state.", "The ground state leaves out spin–orbit coupling, which is strong on Rh, and can change or remove the moments, and with them the order and any gap."]}, "run_times": {"this_property": ["r²SCAN single point with band energies, 8 runs (20 atoms, 256 k-points, spin-polarised): from 34 s (bands at 42 k-points) to 96 s (bands at 320 k-points) on 16 vCPUs (AMD EPYC), summing to 9.5 min.", "BoltzTraP2, band interpolation and Boltzmann transport, 4 runs (20 atoms, 12 bands): from 3 s (42 irreducible k-points) to 6 s (774 irreducible k-points) on 4 vCPUs (AMD EPYC), summing to 15 s.", "Together these used 2.5 vCPU-hours."]}}